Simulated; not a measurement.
{"formula": "C2H4N4O2S2", "space_group": "P2_1/c", "property": "Bader charges", "method": {"name": "r²SCAN+rVV10, with Bader's analysis of the density", "program": "our DFT code", "known_error": "In our tests on over 100 crystals, our DFT code's and VASP's mean charges of an element differed by 0.01 e in the median, and by about 0.3 e at most, in perchlorates, where our DFT code's match a calculation with all the electrons."}, "notes": ["Sites are numbered by element in the order of the structure's list, and are given only where an element's atoms differ by 0.05 e or more.", "A Bader charge is not an oxidation state: in a salt it's usually smaller, and in an alloy it also counts how the atoms share the space.", "Our own script averages the atoms' charges, and gives any maximum of the density on a bond between two like atoms of a non-metal or metalloid to those atoms.", "The remaining notes are on the crystal's structure and ground state.", "In a crystal of molecules, the gap in r²SCAN+rVV10 was typically 35 to 45% narrower than by G₀W₀ in our tests."], "structure": {"cell": {"a": 7.212, "b": 10.693, "c": 10.507, "beta": 129.4}, "sites": [["C", "4e", 0.0166, 0.2063, 0.1475], ["C", "4e", 0.259, 0.1385, 0.6555], ["H", "4e", 0.0583, 0.6222, 0.2179], ["H", "4e", 0.2239, 0.5686, 0.4221], ["H", "4e", 0.2041, 0.6287, 0.6759], ["H", "4e", 0.3438, 0.5893, 0.8841], ["O", "4e", 0.3271, 0.5643, 0.0581], ["O", "4e", 0.4574, 0.0286, 0.1424], ["N", "4e", 0.0174, 0.7162, 0.492], ["N", "4e", 0.1095, 0.6309, 0.3324], ["N", "4e", 0.1192, 0.1941, 0.5142], ["N", "4e", 0.3196, 0.5721, 0.7791], ["S", "4e", 0.2361, 0.192, 0.8008], ["S", "4e", 0.458, 0.017, 0.6996]], "relaxed_in": "r²SCAN+rVV10", "starting_structure": "a measured one from the Crystallography Open Database"}, "values": {"mean_charges_e": {"C": 0.7, "H": 0.5, "O": -1.39, "N": -1.08, "S": 1.85}, "charges_of_unlike_sites_e": {"C1": 1.07, "C2": 0.33, "N1": -0.73, "N2": -1.31, "N3": -0.76, "N4": -1.54, "S1": 0.36, "S2": 3.35}, "mean_basin_volumes_Å3": {"C": 7.9, "H": 2.8, "O": 18.1, "N": 15.6, "S": 15.1}}, "ground_state": {"method": "r²SCAN+rVV10", "program": "our DFT code", "energy_above_hull_meV_per_atom": 251, "magnetic_order": "none"}, "run_times": {"this_property": ["Our DFT code, r²SCAN+rVV10 single point with Bader charges (56 atoms, 60 k-points): 34 s on 16 vCPUs (AMD EPYC)."]}}